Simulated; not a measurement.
{"formula": "TiBr3", "space_group": "P6_3/mcm", "property": "infrared spectrum", "method": {"name": "r²SCAN+U+rVV10 (U = 1.4 eV on Ti), from the harmonic vibrations at Γ and the Born charges, with those charges from Berry phases, and with the electronic permittivity in HSE06", "program": "dft", "known_error": "In our tests of r²SCAN on 200 measured infrared and Raman lines of 41 crystals, half of the frequencies were within 1.6% and nine in ten within 7%, soft ones worst, but no intensity was compared with a measurement; none of those tests was on a magnet."}, "notes": ["In our tests HSE06's electronic permittivity was 5% below the measured one in MnO, and 7 to 25% below PBEsol+U's in four oxides.", "Only a few kinds of bond are examined in naming a mode's motion, so it may also stretch others.", "The magnetic order has less symmetry than the atoms, and the modes are averaged over its domains, so any splitting that it causes is left out.", "The lines are at their harmonic, transverse frequencies. Stability away from Γ wasn't calculated. Intensities are areas, averaged over directions and for a mole of the formula as it's written. A relative one has the largest as 100, and is null where symmetry forbids the line. Brackets give the direction of the field that is absorbed. Only the main shares of the kinetic energy are given.", "The remaining notes are on the crystal's structure and ground state.", "In our tests on five chlorides and bromides, the gap in r²SCAN with a U was up to 1.5 eV too narrow.", "r²SCAN+U+rVV10 can choose the wrong magnetic order, or give one to a crystal that really has none.", "A U can give moments to a compound with one d electron that really has none, as it does the metal SrVO₃, and VO₂, whose ions really pair."], "caution": "The crystal's structure or ground state is in some doubt; see the notes after the results.", "values": {"infrared_active_lines": 3, "strongest_line_cm-1": 200, "its_intensity_km_per_mol": 500, "total_intensity_km_per_mol": 772, "highest_polar_longitudinal_frequency_cm-1": 316, "lines": [{"frequency_cm-1": 49, "symmetry": "A2g", "relative_intensity": null, "raman_active": false, "kinetic_energy": "Br 100%"}, {"frequency_cm-1": 73, "symmetry": "B2u", "relative_intensity": null, "raman_active": false, "kinetic_energy": "Br 100%"}, {"frequency_cm-1": 86, "symmetry": "E2g", "relative_intensity": null, "raman_active": true, "kinetic_energy": "Br 100%"}, {"frequency_cm-1": 94, "symmetry": "E1g", "relative_intensity": null, "raman_active": true, "kinetic_energy": "Br 100%"}, {"frequency_cm-1": 98, "symmetry": "E1u (⊥ c)", "relative_intensity": 0, "raman_active": false, "kinetic_energy": "Br 90%"}, {"frequency_cm-1": 101, "symmetry": "E2u", "relative_intensity": null, "raman_active": false, "kinetic_energy": "Br 82%, Ti 18%"}, {"frequency_cm-1": 135, "symmetry": "B1u", "relative_intensity": null, "raman_active": false, "kinetic_energy": "Br 80%, Ti 20%"}, {"frequency_cm-1": 160, "symmetry": "B2g", "relative_intensity": null, "raman_active": false, "kinetic_energy": "Br 100%"}, {"frequency_cm-1": 168, "symmetry": "E2g", "relative_intensity": null, "raman_active": true, "kinetic_energy": "Br 100%"}, {"frequency_cm-1": 194, "symmetry": "E2u", "relative_intensity": null, "raman_active": false, "kinetic_energy": "Ti 82%, Br 18%", "motion": "stretches Ti–Br"}, {"frequency_cm-1": 197, "symmetry": "A1g", "relative_intensity": null, "raman_active": true, "kinetic_energy": "Br 100%"}, {"frequency_cm-1": 200, "symmetry": "A2u (∥ c)", "relative_intensity": 100, "raman_active": false, "kinetic_energy": "Ti 83%, Br 17%", "motion": "stretches Ti–Br"}, {"frequency_cm-1": 289, "symmetry": "E1u (⊥ c)", "relative_intensity": 54, "raman_active": false, "kinetic_energy": "Ti 73%, Br 27%", "motion": "stretches Ti–Br"}, {"frequency_cm-1": 291, "symmetry": "B1u", "relative_intensity": null, "raman_active": false, "kinetic_energy": "Ti 80%, Br 20%", "motion": "stretches Ti–Br"}]}, "structure": {"cell": {"a": 6.584, "c": 6.174}, "sites": [["Ti", "2b", 0, 0, 0], ["Br", "6g", 0.315, 0, 0.25]], "relaxed_in": "r²SCAN+U+rVV10 (U = 1.4 eV on Ti)", "starting_structure": "a calculated one from the Materials Cloud three-dimensional crystals database, as copied in the data set Massive Atomic Diversity"}, "ground_state": {"method": "r²SCAN+U+rVV10", "program": "dft", "energy_above_hull_meV_per_atom": 20, "magnetic_order": "antiferromagnetic"}, "notes_on_the_results": {"notes": ["By symmetry, the optical modes are A1g + E1g + 2E2g, seen in Raman spectra alone; A2u + 2E1u, seen in infrared spectra alone; and A2g + 2B1u + B2g + B2u + 2E2u, seen in neither.", "The Born charges, as means over directions and each element's atoms, are 3.04 for Ti and −1.01 for Br. A line's dipole needn't follow from the mean Born charges, since their principal values run from 2.29 to 4.52 for Ti and from −1.51 to −0.31 for Br.", "The remaining notes are on the crystal's structure and ground state.", "The crystal lies 20 meV per atom above another structure of this formula, a measured one (COD 1535702) in space group P-1."]}, "run_times": {"this_property": ["r²SCAN+U+rVV10 finite-difference Γ-point phonons with their ground state (16 atoms, 36 k-points, spin-polarised): 3.0 min on 16 vCPUs (AMD EPYC).", "r²SCAN+U+rVV10 single point with Berry-phase polarisation, 10 runs (16 atoms, 75 k-points, spin-polarised): 9 to 47 s each on 16 vCPUs (AMD EPYC), summing to 5.5 min.", "HSE06 single point (16 atoms, 12 k-points, spin-polarised): 3.9 min on 16 vCPUs (AMD EPYC).", "HSE06 DFPT permittivity and Born charges with their ground state (16 atoms, 12 k-points, further k-points of its own for the field's response, spin-polarised): 2.5 min on 32 vCPUs (AMD EPYC).", "Together these used 4.6 vCPU-hours."]}}